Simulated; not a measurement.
{"film": "amorphous Ga–Zn oxide (Ga:Zn = 1:1)", "defect": "an oxygen vacancy", "method": "Plane-wave PAW DFT in VASP 6.6.1, with the potentials In_d, Ga_d_GW, Zn, O and H, at 450 eV, in a periodic amorphous cell of about 72 metal atoms, made self-consistent at the one k-point (¼, ¼, ¼). Each run begins with a rough one in PBEsol, which in a charged cell gives a BRMIX warning, as it starts from neutral atoms. Every run is a single point at a structure that r²SCAN relaxed in our DFT code, in a cell that a learned potential had quenched. A defect's structure is a minimum from a search about one site. It needn't be the lowest there, nor its charge the stable one. The cell has one defect for about 100 O, and a uniform background cancels any charge. Its O are matched to the perfect film's by the least movement, which also names any vacant site, and a distance from the defect is from the nearest of that site and its H. The O K edge is the absorption of X-rays by one O's 1s electron, in the dipole approximation, as the mean of three polarisations. The cell is made self-consistent, without spin, with a whole 1s electron or half of one taken from that O and from the cell, in the meta-GGA r²SCAN or LAK. With that density held, the empty levels are found at four special k-points. A line's energy is its level, plus the cost in total energy of the whole hole in the same functional, plus one constant for each method, which puts crystalline ZnO's highest peak at 537.6 eV, the median of seven published spectra, which span 1.1 eV. Lines are Gaussians, 1 eV wide at half height, and there are no vibrations or excitations of a second electron. Everything is for 528 to 548 eV. The edge is where the cross-section first reaches 0.25 Mb, the mean energy is weighted by it, and a peak is a maximum that stands out by 3% of the highest. An initial-state shift is the depth of r²SCAN's 1s level with no hole, less the mean in the perfect cell. For that, the levels of the half of the atoms that lie furthest from the defect are aligned with the perfect cell's. The O is the hydroxyl's, or at a vacancy the one within 4 Å whose level the vacancy changes most, up or down. It's compared with the O at the same site of the perfect film. A film's spectrum would be the mean over all its O. The initial-state shifts aren't corrected for the charged defect's periodic images or background. In, Ga and Zn count as bonded to O within 2.65, 2.35 and 2.5 Å, and to H within 2.45, 2.2 and 2.25, and H to O within 1.3.", "film's_making": "The film is modelled by 8 cubic, periodic and stoichiometric cells of 162 atoms, with no surface and no hydrogen of their own. A learned potential cooled each from a melt, at 10 K/ps from 1,900 to 700 K, at no pressure. r²SCAN relaxed the cells to zero pressure, though a cube keeps a shear stress of about 1 GPa, and aged them: it put a vacancy (neutral, and +2) or a proton at each O, or a hydride beside each metal atom, relaxed, undid that and relaxed again, and kept any form that was over 0.04 eV lower with no O–O or metal–metal bond. A wider search can still find lower ones. A sputtered or ALD film isn't made so, and its structure may differ.", "known_errors": "At three sites in r²SCAN with a whole hole, a 3×3×3 mesh in place of the four k-points changed the cross-section by 1% on average, and moved the edge and peaks by at most 0.1 eV, though a faint peak can come or go. No larger cell was tried, and no second code has repeated a spectrum.", "lab_check": "Six measured peaks of crystalline β-Ga₂O₃, In₂O₃ and Mg(OH)₂ were compared with our nearest ones. On the scale that we had fixed beforehand, from the highest peaks of ZnO and MgO, r²SCAN's with a whole hole were 1.0 eV off on average, or 30% of the peaks' spacing, which misses our bar of 15%. That matched different peaks of MgO, so after seeing the spectra we set the scale here on ZnO alone. On it the miss is 0.5 eV (15%) with a whole hole in either functional, which is no fresh test. Half a hole does as well on the oxides, but gives no separate first peak in the hydroxide. The heights weren't checked, and we found no measured spectrum of a film like these or of a defect.", "series": "O K edges: oxygen vacancies in amorphous Ga–Zn oxide (Ga:Zn = 1:1)", "cell": {"name": "cell 7, site 116", "atoms_with_no_defect": "Ga36 Zn36 O90", "side_Å": 12.69, "film's_density_g/cm³": 5.17}, "charge": "+2", "metals_about_the_vacant_site_in_the_perfect_film": "Ga2Zn", "atoms_within_4_Å_of_the_defect_or_described_below,_by_their_numbers_in_this_cell,_xyz_in_Å": "the vacant site: 0.00 0.00 0.00; O 97: -0.48 1.53 0.95; Ga 8: 0.73 0.26 1.85; Ga 9: -1.77 1.63 -0.39; O 156: 0.05 -1.34 2.35; Zn 60: 0.23 -1.61 -2.20; O 102: 1.02 0.03 -2.74; O 138: -1.53 1.46 -2.19; O 126: -3.14 0.50 0.11; O 125: -1.59 -2.13 -1.76; O 90: 1.81 -2.39 -1.32; O 74: 2.14 1.38 2.07; O 76: 2.86 -1.23 1.34; Ga 12: 0.03 1.50 -3.18; O 122: -0.12 1.01 3.51; Ga 21: -1.00 2.37 2.61; Ga 35: -1.81 -3.24 -0.24; O 154: -0.08 -3.78 0.14; Zn 46: -3.47 -0.76 1.56; Zn 45: 0.33 -3.30 2.06; Ga 24: 3.18 -2.32 -0.09", "O": "atom 97", "is": "the most changed O within 4 Å", "neighbours_(and_how_many_O_each_metal_has)": "Ga at 1.86 Å (4 O), Ga at 1.93 Å (4 O), Ga at 1.97 Å (4 O)", "from_the_defect_Å": 1.86, "in_the_perfect_film": "Ga at 1.84 Å (4 O), Ga at 1.86 Å (4 O), Zn at 1.98 Å (4 O)", "moved_from_there_Å": 1.43, "initial-state_shift_in_r²SCAN_eV": 0.82, "of_which_the_change_from_the_perfect_film_eV": 0.58, "absorption_in_the_perfect_film": {"cross-section_in_Mb_at_every_0.5_eV_from_528_eV": {"r²SCAN, whole hole": "0.00 0.00 0.00 0.00 0.00 0.00 0.00 0.01 0.05 0.12 0.30 0.58 0.91 1.14 1.04 0.85 0.92 1.20 1.26 1.13 0.99 0.82 0.64 0.52 0.50 0.52 0.49 0.43 0.37 0.34 0.34 0.36 0.37 0.35 0.34 0.33 0.32 0.33 0.33 0.33 0.34", "r²SCAN, half a hole": "0.00 0.00 0.00 0.00 0.00 0.00 0.01 0.03 0.07 0.15 0.26 0.42 0.67 0.88 0.84 0.75 0.94 1.18 1.27 1.37 1.41 1.25 0.97 0.77 0.74 0.74 0.67 0.57 0.51 0.47 0.47 0.47 0.44 0.42 0.42 0.40 0.38 0.36 0.36 0.39 0.41", "LAK, whole hole": "0.00 0.00 0.00 0.00 0.00 0.00 0.00 0.01 0.05 0.14 0.34 0.62 0.94 1.11 1.00 0.84 0.92 1.17 1.19 1.04 0.91 0.77 0.61 0.51 0.49 0.50 0.48 0.42 0.35 0.33 0.33 0.35 0.36 0.34 0.32 0.33 0.33 0.34 0.33 0.32 0.34"}, "peaks_in_eV_(and_Mb)": {"r²SCAN, whole hole": "534.6 (1.14), 536.8 (1.27)", "r²SCAN, half a hole": "534.6 (0.90), 537.8 (1.41)", "LAK, whole hole": "534.5 (1.11), 536.7 (1.22)"}, "edge_eV": {"r²SCAN, whole hole": 532.89, "r²SCAN, half a hole": 532.98, "LAK, whole hole": 532.81}, "mean_energy_eV": {"r²SCAN, whole hole": 538.7, "r²SCAN, half a hole": 539.2, "LAK, whole hole": 538.66}}, "absorption_with_the_defect": {"cross-section_in_Mb_at_every_0.5_eV_from_528_eV": {"r²SCAN, whole hole": "0.00 0.00 0.00 0.00 0.00 0.00 0.00 0.01 0.06 0.35 0.95 1.19 1.02 0.88 0.77 0.67 0.59 0.55 0.59 0.74 0.95 1.11 0.98 0.77 0.65 0.56 0.51 0.48 0.42 0.36 0.33 0.36 0.42 0.45 0.43 0.42 0.37 0.31 0.29 0.28 0.28", "r²SCAN, half a hole": "0.00 0.00 0.00 0.00 0.00 0.00 0.00 0.02 0.09 0.30 0.70 1.02 1.03 0.97 0.89 0.76 0.65 0.62 0.62 0.74 1.03 1.22 1.18 1.11 0.96 0.79 0.72 0.65 0.54 0.45 0.43 0.49 0.54 0.55 0.55 0.50 0.40 0.37 0.35 0.34 0.33", "LAK, whole hole": "0.00 0.00 0.00 0.00 0.00 0.00 0.00 0.01 0.11 0.54 1.05 1.08 0.93 0.84 0.73 0.63 0.54 0.52 0.57 0.72 0.93 1.02 0.88 0.76 0.67 0.58 0.53 0.48 0.41 0.35 0.31 0.35 0.41 0.44 0.42 0.41 0.36 0.29 0.28 0.27 0.28"}, "peaks_in_eV_(and_Mb)": {"r²SCAN, whole hole": "533.4 (1.19), 538.5 (1.11), 544.5 (0.45)", "r²SCAN, half a hole": "533.7 (1.05), 538.6 (1.22), 544.8 (0.55)", "LAK, whole hole": "533.2 (1.12), 538.4 (1.02), 544.4 (0.44)"}, "edge_eV": {"r²SCAN, whole hole": 532.38, "r²SCAN, half a hole": 532.41, "LAK, whole hole": 532.22}, "mean_energy_eV": {"r²SCAN, whole hole": 538.68, "r²SCAN, half a hole": 539.11, "LAK, whole hole": 538.62}}, "change_from_the_perfect_film_eV": {"edge": {"r²SCAN, whole hole": -0.51, "r²SCAN, half a hole": -0.57, "LAK, whole hole": -0.58}, "mean energy": {"r²SCAN, whole hole": -0.01, "r²SCAN, half a hole": -0.08, "LAK, whole hole": -0.04}}, "run_times": ["r²SCAN ground state, with core levels and field gradients, in VASP, 2 runs (161 to 162 atoms): 491 to 645 s each on 16 vCPUs (AMD EPYC).", "r²SCAN single point with a core hole, and its absorption at that density, in VASP, 2 runs (161 to 162 atoms): 2,064 to 2,076 s each on 16 vCPUs (AMD EPYC, Intel Xeon).", "r²SCAN single point with half a core hole, and its absorption at that density, in VASP, 2 runs (161 to 162 atoms): 1,606 to 2,033 s each on 16 vCPUs (AMD EPYC, Intel Xeon).", "LAK single point with a core hole, and its absorption at that density, in VASP, 2 runs (161 to 162 atoms): 2,385 to 2,414 s each on 16 vCPUs (AMD EPYC).", "LAK ground state, with core levels and field gradients, in VASP, 2 runs (161 to 162 atoms): 380 to 642 s each on 16 vCPUs (AMD EPYC, Intel Xeon)."]}